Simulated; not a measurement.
{"formula": "ZrTiSbP", "space_group": "P-6m2", "property": "electric field gradients and quadrupole couplings", "method": {"name": "r²SCAN", "program": "dft", "known_error": "In our tests on 74 crystals, 83 quadrupole couplings of various elements lay typically 10% from the measured ones, and within 25% four times in five, though small ones can be far off."}, "notes": ["The gradients are for atoms at rest. Vzz is the tensor's principal value of largest size. A coupling is the size of eQVzz/h, for the isotope's tabulated quadrupole moment Q (Stone, IAEA, INDC(NDS)-0833, 2021). A site's number counts its element's sites in the structure's order.", "Spin–orbit coupling is left out, which can move the gradients at and beside Sb. In our tests it moved some heavy elements' by next to nothing, and Bi's in Bi₂Se₃ by over half."], "caution": "Some of these results are doubtful; see the notes after them.", "structure": {"cell": {"a": 3.745, "c": 12.937}, "sites": [["Zr", "2g", 0, 0, 0.3455], ["Ti", "2h", "1/3", "2/3", 0.1418], ["Sb", "1a", 0, 0, 0], ["Sb", "1d", "1/3", "2/3", 0.5], ["P", "2i", "2/3", "1/3", 0.2346]], "relaxed_in": "r²SCAN", "starting_structure": "a calculated one from the Open Quantum Materials Database"}, "values": {"sites": {"Zr": {"Vzz_1e21_V_per_m2": -1.17, "asymmetry": 0.0, "isotope": "91Zr", "quadrupole_coupling_size_MHz": 4.96, "highest_NQR_line_MHz": 1.49}, "Ti": {"Vzz_1e21_V_per_m2": -1.22, "asymmetry": 0.0, "isotope": "49Ti", "quadrupole_coupling_size_MHz": 7.28, "highest_NQR_line_MHz": 1.56}, "Sb1": {"Vzz_1e21_V_per_m2": -7.32, "asymmetry": 0.0, "Vzz_axis": "along c", "isotope": "121Sb", "quadrupole_coupling_size_MHz": 96.1, "highest_NQR_line_MHz": 28.8}, "Sb2": {"Vzz_1e21_V_per_m2": -5.71, "asymmetry": 0.0, "Vzz_axis": "along c", "isotope": "121Sb", "quadrupole_coupling_size_MHz": 75.0, "highest_NQR_line_MHz": 22.5}, "P": {"Vzz_1e21_V_per_m2": 0.74, "asymmetry": 0.0}}}, "ground_state": {"method": "r²SCAN", "program": "dft", "energy_above_hull_meV_per_atom": 11, "magnetic_order": "none"}, "notes_on_the_results": {"notes": ["By Löwdin's projections, Sb1's p orbital along the axis of Vzz holds 1.30 electrons, and the two across it 1.22 each on average; Sb2's p orbital along the axis of Vzz holds 1.29 electrons, and the two across it 1.21 each on average. These counts move charge from anions to cations, so they compare only between sites with like neighbours, and to about 0.03 electron. In our tests an imbalance of under 0.2 electron followed the gradient poorly.", "At Zr, Ti and P, a coarser mesh of k-points may change the gradient by up to a quarter, or by 0.04 × 10²¹ V/m² where it is small."]}, "run_times": {"this_property": ["r²SCAN single point with electric field gradients (8 atoms, 3,388 k-points): 16 s on 16 vCPUs (AMD EPYC).", "r²SCAN single point with electric field gradients (8 atoms, 1,445 k-points): 23 s on 4 vCPUs (AMD EPYC).", "r²SCAN single point (8 atoms, 676 k-points): 24 s on 4 vCPUs (AMD EPYC).", "Together these used 7.4 vCPU-minutes."]}}